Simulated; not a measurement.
{"title": "Selective deposition: binding and first reactions of Si₂Cl₆ [hexachlorodisilane] on bare TiN(100)", "notation": "A star marks what is bound to the surface. SiCl₃ is trichlorosilyl.", "series": [{"series": "Selective deposition: Si₂Cl₆ [hexachlorodisilane] on each surface", "what_changes": "the surface"}, {"series": "Selective deposition: each precursor on bare TiN(100)", "what_changes": "the precursor"}], "method": {"slab": "The slab was cut from the bulk crystal, with 4 atomic layers. The lowest 2 are held at the bulk's places. For this record DFT relaxed all but the 52 held atoms of the slab's 104 (Ti₅₂N₅₂), in a periodic cell of 10.77 by 10.77 Å at 90° (1.16 nm²) that is 27.5 Å high.", "dft": "Plane-wave PAW DFT, with a cutoff of 510 eV (around which the plane waves fade out), a 3×3 mesh of k-points centred on Γ, Gaussian smearing of 0.2 eV and a dipole correction. Each gas is one molecule in a box, at the same cutoff. Structures were converged on r²SCAN+rVV10's own forces, to 0.03 eV/Å unless a doubt says otherwise, by our optimiser, in which a learned potential only chooses the next point. Each energy is then a single point with a search for lower electronic states, magnetic ones included. The values in optB88-vdW, rev-vdW-DF2 and RPBE are such single points on r²SCAN+rVV10's structures, and not those methods' own minima or saddles. RPBE has no dispersion term, so can put a state that dispersion binds, as it does a large adsorbed molecule, far too high.", "search_for_poses": "Poses of the whole molecule were proposed by the learned potential PET-MAD-S 1.6.0 and another learned potential, from 240 starts and by brief heating. DFT relaxed 6 of the lowest. The bound state is the lowest that stayed whole, of those and of the reactions' own starts, and a lower one may exist.", "search_for_reactions": "The sorts of reaction were chosen by rule, from the molecule's groups and the face's sites. Each was searched with the potential PET-MAD (PET-MAD-S 1.6, learned from r²SCAN without spin), with D3(BJ) added, from many docked starts at a few sites of each kind and from the lowest poses, by climbing from half-made bonds and by driving them. DFT followed the likeliest paths of the likeliest sorts, going by their tops and by how firmly their products are held. A product is its own path's, and a lower one may lie at another site. A saddle has a negative curvature in DFT, and was followed down on both sides. No barrier was searched for between the gas, the bound state and a path's own start. A lower path, or another reaction altogether, may exist.", "warnings": "The optimiser's points go through the program's interface for dynamics, which can warn of a trajectory's energy whenever the search jumps to an unrelated structure. A real change of electronic state at a given structure shows against its single point, and is then listed as a doubt.", "states": "All of these are r²SCAN+rVV10's, unless a key names another method. An atom's number is its place in the cell, and a bonded neighbour is any atom within about 1.3 times the sum of the covalent radii, which at a saddle can be a mere contact. Energies count from the surface before the step, with any arriving gas far away. An imaginary wavenumber is from DFT's curvature along a direction that the optimiser's model gave, so its size is a lower limit. Where a molecule has no bound empty level, its LUMO is a state of its box. A d band's centre is taken from 10 eV below the Fermi level to 5 eV above. The dipole is the whole cell's, and is positive where its positive end is on top. Lists of vibrations hold the other atoms still, and so can give a smaller imaginary one. Positions are those of the molecule and the atoms that hold it, with the vacuum along +z."}, "known_errors": ["This method's transition states missed our check against measurements: r²SCAN+rVV10 put 18 of 19, mostly of small molecules on silicon and metals, lower against the gas than experiments do, and was off by 0.38 eV on average (76% of their mean size, or 3.7 decades in a rate at 250 °C), and rev-vdW-DF2 by 0.30 eV (59%). A second check judged r²SCAN+rVV10's mean errors by pass marks that we fixed beforehand. Its measurements are mostly of small molecules, and its desorptions mostly of weakly bound ones, near 200 K. The 55 free-energy barriers to desorption from metals were 22% off, mostly too high, which passes, but is no better than guessing one value for all (rev-vdW-DF2 was 30% off, mostly too low, and misses). Without Au and Ag r²SCAN+rVV10's error is 32%, which would miss. The 31 on bare oxides and graphite were 18% off, which passes (rev-vdW-DF2 was 29% off, and misses). The 20 prefactors of desorption were 1.5 decades off, mostly too high, which only just passes, but is no better than guessing one value for all. The 16 free-energy barriers to a first reaction on metals were 26% off, mostly too low, which misses (rev-vdW-DF2 was 26% off, mostly too low, and misses). The 14 free-energy barriers to a layer's decomposition on metals were 51% off, mostly too high, which misses, and is no better than guessing one value for all (rev-vdW-DF2 was 50% off, and misses). The worst was four times too high, in a perfect layer that left its fragments no free site, and 3 more layers gave no value. The 10 chances that a precursor reacts at a collision were 4.2 decades off, too high in 8, which misses, and is no better than guessing one value for all (rev-vdW-DF2 was 4.0 decades off, too high in 8, and misses). About half of those references are our estimates from the dose that saturates a face, whereas the calculation is for its best site. The 12 chances that H₂ or CH₄ reacts at a collision with a metal were 1.6 decades off, too high in 12, which passes (rev-vdW-DF2 was 1.0 decades off, too high in 10, and passes). The 43 full layers' densities were 27% off, which misses. On metals the outcome was right for 42 of 43 molecules that react on heating, and 18 of 27 that leave whole, which misses. Another 5 of its slowest cases hadn't ended. No rate was checked for a precursor of Mo, Ru or Hf, on a native oxide, or for any precursor on a layer.", "In r²SCAN+rVV10, 39 bound states moved by 0.02 eV on average (1% of the binding), and by 0.2 eV at most. The tops of 34 fastest reactions moved by 0.11 eV (11% of the barrier): four were lower by 0.1 to 0.5 eV, and three were higher, the worst by 0.8 and 1.2 eV. Once a slower reaction's top fell by 0.5 eV, which made it the fastest. Both searches share their potentials and their rules for sites, so they can miss the same path.", "Outside the rates, energies are electronic ones, extrapolated to no smearing, with no zero-point, thermal or entropy terms and no spin–orbit coupling. They hold for this slab and coverage, and the slab's size wasn't varied for this case.", "The face is one ideal slab, without steps, defects or impurities other than any that its description names, and it carries one such molecule in each cell.", "These are calculated steps on ideal slabs, and no forecast of whether or where a film grows, even where the methods agree. A rule that we built on such steps called 22 of 50 published cases of selective deposition rightly (44%), where always saying “no selectivity” gets 25."], "doubts": ["Some of these results are doubtful; see the notes after them."], "binding": {"value": {"quantity": "adsorption energy, which is negative where it binds. With its sign turned it's the barrier to desorption, if none lies in the way of adsorption", "eV": {"r²SCAN+rVV10": -3.07, "optB88-vdW": -3.08, "rev-vdW-DF2": -2.83, "RPBE": -0.46}, "agreement": "The slab's 3 methods with dispersion agree on the sign, and span 0.25 eV, or 8% of r²SCAN+rVV10's value. RPBE, without dispersion, has the same sign as r²SCAN+rVV10."}, "relaxed_poses_above_the_lowest_in_r²SCAN+rVV10_eV": "0.00, 0.00, 0.02 (it reacted), 0.19 (it reacted), 0.83, 1.90. These are the relaxations' own energies, before any search for a lower magnetic state.", "held_by": "1 bond between its Si and the face's N, 5 bonds between its Cl and the face's Ti and 1 bond between its Si and the face's Ti", "shortest_distances_Å": {"its Si to the face's N": 1.84, "its Cl to the face's Ti": 2.43, "its Si to the face's Ti": 2.7}, "its_most_stretched_bond": "Cl–Si, by 22%", "states": {"the surface alone": {"bonded_neighbours_Å": {"Ti83": "N70 2.00, N92 2.12, N96 2.12, N104 2.12, N95 2.12", "N92": "Ti80 2.12, Ti83 2.12, Ti84 2.12, Ti79 2.12, Ti58 2.16"}, "bader_charges_e": {"Ti83": 1.84, "N92": -1.78}, "work_function_eV": 2.79, "d_band_centres_from_the_fermi_level_eV": {"Ti83": 0.6}, "dipole_e_Å": -0.14}, "the free molecule": {"bonded_neighbours_Å": {"Cl106": "Si107 2.03", "Si107": "Cl109 2.03, Cl108 2.03, Cl106 2.03, Si105 2.33"}, "bader_charges_e": {"Cl106": -0.76, "Si107": 2.27}, "homo_lumo_gap_eV": {"r²SCAN+rVV10": 6.07}}, "the bound molecule": {"bonded_neighbours_Å": {"Ti83": "N95 2.05, N70 2.11, N104 2.12, N96 2.13, N92 2.23, Cl106 2.43", "N92": "Si107 1.84, Ti84 2.22, Ti79 2.23, Ti83 2.23, Ti80 2.24, Ti58 2.41", "Cl106": "Ti83 2.43, Si107 2.47", "Si107": "N92 1.84, Cl108 2.36, Cl109 2.47, Cl106 2.47, Si105 2.79"}, "bader_charges_e": {"Ti83": 1.9, "N92": -2.05, "Cl106": -0.67, "Si107": 1.54, "sum over the atoms from the gas": -1.15}, "work_function_eV": 4.74, "dipole_e_Å": -1.43}}, "vibrations": {"method": "r²SCAN+rVV10, harmonic, with imaginary wavenumbers written as negative", "moving_atoms": "Cl6NSi2", "zero_point_energy_less_the_reactants_eV": -0.04, "wavenumbers_per_cm": [541, 529, 462, 450, 345, 323, 278, 266, 253, 237, 229, 206, 201, 200, 174, 168, 149, 148, 145, 130, 105, 96, 91, 81, 71, 70, 51]}, "positions_Å": "Ti58 0.41 8.70 10.30; N70 0.83 6.64 10.26; Ti79 -1.75 8.28 12.37; Ti80 -0.02 10.87 12.37; Ti83 0.84 6.53 12.37; Ti84 2.56 9.12 12.31; Ti85 4.15 11.62 12.32; Ti88 5.00 7.44 12.32; N92 0.41 8.70 12.71; N95 1.25 4.52 12.32; N96 2.91 7.03 12.32; N104 -1.25 6.19 12.32; Si105 3.20 9.25 14.93; Cl106 0.95 6.29 14.79; Si107 0.49 8.71 14.55; Cl108 -1.81 8.26 14.85; Cl109 -0.02 11.12 14.79; Cl110 4.20 11.26 14.91; Cl111 2.88 9.19 16.97; Cl112 4.90 7.79 14.91"}, "reactions": [{"sort": "scission of its Si–SiCl₃ bond", "equation": "Si₂Cl₆ → SiCl₃* + SiCl₃*", "reacting_bonds": {"where_the_path's_search_began": "with the molecule's Si brought to a Ti atom bonded to five N, and its Si to a Ti atom bonded to five N", "bonds_to_break": ["Si105–Si107"], "pairs_that_the_search_drew_together": ["Si105–Ti84", "Si107–Ti83"]}, "outcome": "One saddle was found on the path. The product has a lower form, which a learned potential found and DFT relaxed, and the way to it wasn't calculated. The reaction energy is that form's.", "values": [{"quantity": "barrier, from the bound molecule to the highest saddle", "eV": {"r²SCAN+rVV10": 0.58, "optB88-vdW": 0.53, "rev-vdW-DF2": 0.54, "RPBE": 0.58}, "agreement": "The slab's 3 methods with dispersion span 0.05 eV, or 9% of r²SCAN+rVV10's value."}, {"quantity": "energy of the highest saddle, from the reactants apart", "eV": {"r²SCAN+rVV10": -2.48, "optB88-vdW": -2.56, "rev-vdW-DF2": -2.29, "RPBE": 0.13}, "agreement": "The slab's 3 methods with dispersion agree on the sign, and span 0.27 eV, or 11% of r²SCAN+rVV10's value. RPBE, without dispersion, has the opposite sign to r²SCAN+rVV10."}, {"quantity": "reaction energy with all the products on the surface, from the reactants apart", "eV": {"r²SCAN+rVV10": -3.18, "optB88-vdW": -3.15, "rev-vdW-DF2": -2.89, "RPBE": -0.57}, "agreement": "The slab's 3 methods with dispersion agree on the sign, and span 0.29 eV, or 9% of r²SCAN+rVV10's value. RPBE, without dispersion, has the same sign as r²SCAN+rVV10."}], "states": [{"state": "the path's start", "is": "a minimum", "energy_eV": -3.07, "lengths_Å": {"Si105–Si107": 2.8, "Si105–Ti84": 2.7, "Si107–Ti83": 3.11}, "bonded_neighbours_Å": {"Ti83": "N95 2.05, N70 2.11, N104 2.12, N96 2.13, N92 2.23, Cl106 2.43", "Ti84": "N97 2.05, N71 2.07, N96 2.12, N93 2.13, N92 2.22, Si105 2.70", "Si105": "Cl111 2.07, Cl112 2.24, Cl110 2.24, Ti84 2.70, Si107 2.80", "Si107": "N92 1.84, Cl108 2.36, Cl109 2.47, Cl106 2.47, Si105 2.80"}, "bader_charges_e": {"Ti83": 1.9, "Ti84": 1.8, "Si105": 1.59, "Si107": 1.53, "sum over the atoms from the gas": -1.15}, "work_function_eV": 4.74, "dipole_e_Å": -1.43, "other_bonds_since_the_reactants": "Ti79–Cl108, Ti80–Cl109, Ti83–Cl106, Ti85–Cl110, Ti88–Cl112 and N92–Si107 formed"}, {"state": "the saddle", "is": "a saddle", "energy_eV": -2.48, "lengths_Å": {"Si105–Si107": 3.73, "Si105–Ti84": 3.21, "Si107–Ti83": 3.05}, "imaginary_wavenumber_per_cm": 59, "bonded_neighbours_Å": {"Ti83": "N95 2.04, N70 2.10, N104 2.12, N96 2.12, N92 2.24, Cl106 2.43", "Ti84": "N71 2.05, N97 2.05, N93 2.12, N96 2.13, N92 2.21", "Si105": "Cl111 2.08, Cl112 2.24, Cl110 2.26", "Si107": "N92 1.85, Cl108 2.27, Cl109 2.47, Cl106 2.49"}, "bader_charges_e": {"Ti83": 1.9, "Ti84": 1.83, "Si105": 1.55, "Si107": 1.53, "sum over the atoms from the gas": -1.21}, "work_function_eV": 4.84, "dipole_e_Å": -1.5, "other_bonds_since_the_reactants": "Ti79–Cl108, Ti80–Cl109, Ti83–Cl106, Ti88–Cl112, Ti89–Cl110 and N92–Si107 formed"}, {"state": "the path's end", "is": "a minimum", "energy_eV": -2.63, "lengths_Å": {"Si105–Si107": 4.26, "Si105–Ti84": 3.52, "Si107–Ti83": 3.05}, "bonded_neighbours_Å": {"Ti83": "N95 2.03, N70 2.10, N104 2.12, N96 2.13, N92 2.24, Cl106 2.44", "Ti84": "N71 2.04, N97 2.07, N96 2.11, N93 2.14, N92 2.20", "Si105": "Cl111 2.07, Cl110 2.18, Cl112 2.22, Ti85 2.76", "Si107": "N92 1.85, Cl108 2.26, Cl109 2.48, Cl106 2.51"}, "bader_charges_e": {"Ti83": 1.89, "Ti84": 1.82, "Si105": 1.62, "Si107": 1.53, "sum over the atoms from the gas": -1.19}, "work_function_eV": 4.78, "dipole_e_Å": -1.46, "other_bonds_since_the_reactants": "Ti79–Cl108, Ti80–Cl109, Ti83–Cl106, Ti85–Si105, Ti88–Cl112, Ti89–Cl110 and N92–Si107 formed"}, {"state": "the settled product", "bonded_neighbours_Å": {"Ti83": "N95 2.02, N70 2.10, N104 2.11, N96 2.15, N92 2.25, Cl106 2.44", "Ti84": "N97 2.03, N71 2.05, N96 2.11, N93 2.14, N92 2.22", "Si105": "Cl112 2.06, Cl110 2.18, Cl111 2.20, Ti85 2.61", "Si107": "N92 1.84, Cl108 2.27, Cl109 2.45, Cl106 2.51"}, "bader_charges_e": {"Ti83": 1.89, "Ti84": 1.83, "Si105": 1.65, "Si107": 1.53}, "work_function_eV": 4.73, "dipole_e_Å": -1.43}], "vibrations_at_its_top": {"method": "r²SCAN+rVV10, harmonic, with imaginary wavenumbers written as negative", "moving_atoms": "Cl6NSi2", "zero_point_energy_less_the_reactants_eV": -0.05, "wavenumbers_per_cm": [551, 511, 476, 444, 350, 329, 313, 249, 249, 232, 227, 201, 198, 189, 186, 176, 160, 154, 132, 110, 106, 97, 88, 86, 79, 41, -42]}, "positions_Å": {"the saddle": "N70 0.83 6.64 10.25; N71 2.48 9.11 10.26; Ti79 -1.73 8.28 12.37; Ti80 -0.02 10.88 12.35; Ti83 0.84 6.51 12.35; Ti84 2.57 9.14 12.31; Ti88 4.99 7.44 12.33; Ti89 6.61 9.96 12.33; N92 0.42 8.70 12.59; N93 2.08 11.20 12.31; N95 1.25 4.52 12.32; N96 2.90 7.03 12.30; N97 4.58 9.52 12.30; N104 -1.25 6.19 12.32; Si105 4.18 9.79 15.01; Cl106 0.97 6.29 14.77; Si107 0.66 8.74 14.43; Cl108 -1.52 8.28 14.89; Cl109 0.01 11.10 14.78; Cl110 6.39 10.25 14.90; Cl111 3.89 9.94 17.06; Cl112 4.64 7.60 14.88", "the settled product": "N70 0.83 6.63 10.25; N71 2.48 9.11 10.26; Ti79 -1.74 8.28 12.36; Ti80 -0.02 10.89 12.34; Ti83 0.84 6.50 12.35; Ti84 2.57 9.11 12.31; Ti85 4.11 11.62 12.32; Ti89 6.61 9.95 12.32; Ti90 5.81 14.09 12.31; N92 0.40 8.70 12.55; N93 2.08 11.19 12.33; N95 1.25 4.52 12.32; N96 2.92 7.04 12.33; N97 4.56 9.52 12.37; N104 -1.25 6.19 12.33; Si105 4.86 11.77 14.82; Cl106 1.00 6.30 14.78; Si107 0.70 8.76 14.36; Cl108 -1.46 8.29 14.89; Cl109 0.03 11.08 14.78; Cl110 6.54 10.39 14.98; Cl111 5.86 13.72 14.96; Cl112 4.01 11.62 16.69"}}, {"sort": "scission of its Si–Cl bond", "equation": "Si₂Cl₆ → Si(SiCl₃)Cl₂* + Cl*", "reacting_bonds": {"where_the_path's_search_began": "with only the ligand brought to a Ti atom bonded to five N", "bonds_to_break": ["Si105–Cl110"], "pairs_that_the_search_drew_together": ["Cl110–Ti91"]}, "outcome": "One saddle was found on the path.", "doubts": ["Some of these results are doubtful; see the notes after them."], "values": [{"quantity": "barrier, from the bound molecule to the highest saddle", "eV": {"r²SCAN+rVV10": 0.13, "optB88-vdW": 0.23, "rev-vdW-DF2": 0.23, "RPBE": 0.19}, "agreement": "The slab's 3 methods with dispersion span 0.10 eV, or 77% of r²SCAN+rVV10's value."}, {"quantity": "energy of the highest saddle, from the reactants apart", "eV": {"r²SCAN+rVV10": -2.94, "optB88-vdW": -2.86, "rev-vdW-DF2": -2.6, "RPBE": -0.27}, "agreement": "The slab's 3 methods with dispersion agree on the sign, and span 0.34 eV, or 12% of r²SCAN+rVV10's value. RPBE, without dispersion, has the same sign as r²SCAN+rVV10."}, {"quantity": "reaction energy with all the products on the surface, from the reactants apart", "eV": {"r²SCAN+rVV10": -2.94, "optB88-vdW": -2.84, "rev-vdW-DF2": -2.58, "RPBE": -0.26}, "agreement": "The slab's 3 methods with dispersion agree on the sign, and span 0.36 eV, or 12% of r²SCAN+rVV10's value. RPBE, without dispersion, has the same sign as r²SCAN+rVV10."}], "notes": ["In the potential, 3 of the 19 paths that were found reached the product with no saddle."], "states": [{"state": "the saddle", "is": "a saddle", "energy_eV": -2.94, "lengths_Å": {"Si105–Cl110": 2.95, "Cl110–Ti91": 2.36}, "imaginary_wavenumber_per_cm": 37, "bonded_neighbours_Å": {"Ti91": "N103 2.09, N100 2.11, N104 2.13, N101 2.15, N78 2.17, Cl110 2.36", "Si105": "Cl111 2.05, Cl112 2.23, Si107 2.45, Ti79 2.66", "Cl110": "Ti91 2.36"}, "bader_charges_e": {"Ti91": 1.96, "Si105": 1.33, "Cl110": -0.66, "sum over the atoms from the gas": -1.19}, "work_function_eV": 4.78, "dipole_e_Å": -1.46, "other_bonds_since_the_reactants": "Ti79–Si105, Ti80–Cl108, Ti83–Cl106, Ti84–Cl109, Ti89–Cl112 and N92–Si107 formed"}, {"state": "the path's end", "is": "a minimum", "energy_eV": -2.94, "lengths_Å": {"Si105–Cl110": 3.13, "Cl110–Ti91": 2.34}, "bonded_neighbours_Å": {"Ti91": "N103 2.09, N100 2.11, N104 2.13, N101 2.15, N78 2.19, Cl110 2.34", "Si105": "Cl111 2.05, Cl112 2.22, Si107 2.42, Ti79 2.66", "Cl110": "Ti91 2.34"}, "bader_charges_e": {"Ti91": 1.96, "Si105": 1.32, "Cl110": -0.67, "sum over the atoms from the gas": -1.19}, "work_function_eV": 4.78, "dipole_e_Å": -1.45, "other_bonds_since_the_reactants": "Ti79–Si105, Ti80–Cl108, Ti83–Cl106, Ti84–Cl109, Ti89–Cl112 and N92–Si107 formed"}], "notes_on_the_results": {"doubts": ["Its product is only a shoulder just past the saddle, and no settled form of it was found.", "Its top has no imaginary vibration among the atoms that were moved, so it's very flat, or needs more of the face to move.", "Another proposed path, which might be lower, came to nothing in DFT. It reacted in another way first."]}}], "rates": {"about": "Rates are by transition-state theory, from each named method's energies on r²SCAN+rVV10's structures, with a value for each temperature. The spread is the range of the methods' logarithms. rev-vdW-DF2 and optB88-vdW are close kin, so their agreement shows little. Gases are ideal, with their translation, rigid rotation, symmetry number and spin. Calculated vibrations are r²SCAN+rVV10's harmonic ones, of the whole molecule and of the surface's light atoms that it engages. A small imaginary one counts as real, and any under 50 cm⁻¹ is raised to that. Estimated vibrations come from a rule of ours, which turns a gas's rigid motions into soft vibrations and is fitted to calculated ones, so their prefactors are only typical ones. On 919 calculated states, most of them outside that fit, it misses the free energy's thermal part by 12% on average (about 13-fold in a rate at 280 °C), and by far more with bulky ligands, so it's shifted to match a like calculated state where there is one. Every site is taken to cover 0.2 nm², to match the calculated one, to ignore its neighbours and to trap each molecule that strikes it while it's empty. Desorption follows from that by detailed balance. “At once” marks a constant over kT/h, about 10¹³ s⁻¹, where this theory fails and no spread is given. A reaction's rate is how fast an unreacted site is converted for good, if that were its only reaction. A product can fall back until its by-product leaves, or until a further step uses it up, which is assumed to take a second. Only the time that a site spends unreacted is counted, so a rate can exceed that step's. The rate includes the wait for a molecule, so it can't exceed the collisions, and methods that all reach that limit may still differ on the barrier. Tunnelling, other conformers and a weakly bound molecule's free gliding are left out, so the spread isn't the whole error. These are single steps on an ideal face, and not rates of growth.", "celsius": [150, 250, 350, 450], "gas_pressure_Pa": 10, "log10_collisions_with_a_site_per_second": [4.2, 4.1, 4.1, 4.1], "the_whole_molecule": {"vibrations": "calculated", "entropy_of_adsorption_J_per_mol_K_at_250_C_and_1_bar": -188, "desorption": {"log10_prefactor_per_second_at_250_C": 17.8, "arrhenius_activation_energy_eV_at_250_C": {"r²SCAN+rVV10": 2.99, "rev-vdW-DF2": 2.75, "optB88-vdW": 3.0}, "log10_rate_constant_per_second": {"r²SCAN+rVV10": [-17.8, -11.0, -6.4, -3.1], "rev-vdW-DF2": [-15.1, -8.8, -4.5, -1.5], "optB88-vdW": [-18.1, -11.2, -6.6, -3.2], "spread": [3.0, 2.4, 2.1, 1.7]}}, "log10_share_of_sites_taken_if_it_did_not_react": {"r²SCAN+rVV10": [0.0, 0.0, 0.0, 0.0], "rev-vdW-DF2": [0.0, 0.0, 0.0, 0.0], "optB88-vdW": [0.0, 0.0, 0.0, 0.0], "spread": [0.0, 0.0, 0.0, 0.0]}}, "reactions": [{"equation": "Si₂Cl₆ → SiCl₃* + SiCl₃*", "note": "By r²SCAN+rVV10 at 150 °C its product mostly falls back, so its rate rests on the assumed further step, and would be higher if that is quicker.", "vibrations": "calculated", "over_its_transition_state_from_the_bound_molecule": {"log10_prefactor_per_second_at_250_C": 12.3, "arrhenius_activation_energy_eV_at_250_C": {"r²SCAN+rVV10": 0.58, "rev-vdW-DF2": 0.54, "optB88-vdW": 0.53}, "log10_rate_constant_per_second": {"r²SCAN+rVV10": [5.4, 6.7, 7.6, 8.2], "rev-vdW-DF2": [5.8, 7.1, 7.9, 8.5], "optB88-vdW": [6.0, 7.2, 8.0, 8.6], "spread": [0.6, 0.5, 0.4, 0.4]}}, "log10_reverse_rate_constant_per_second": {"r²SCAN+rVV10": [4.3, 5.9, 7.0, 7.7], "rev-vdW-DF2": [5.4, 6.8, 7.7, 8.4], "optB88-vdW": [5.5, 6.8, 7.8, 8.4], "spread": [1.2, 0.9, 0.8, 0.7]}, "log10_rate_of_first_reaching_its_product_per_site_per_second": {"r²SCAN+rVV10": [4.2, 4.1, 4.1, 4.1], "rev-vdW-DF2": [4.2, 4.1, 4.1, 4.1], "optB88-vdW": [4.2, 4.1, 4.1, 4.1], "spread": [0.0, 0.0, 0.0, 0.0]}, "log10_rate_per_site_per_second_if_it_were_the_only_reaction": {"r²SCAN+rVV10": [1.0, 0.8, 0.6, 0.5], "rev-vdW-DF2": [0.4, 0.3, 0.2, 0.2], "optB88-vdW": [0.5, 0.4, 0.3, 0.2], "spread": [0.6, 0.5, 0.4, 0.3]}}, {"equation": "Si₂Cl₆ → Si(SiCl₃)Cl₂* + Cl*", "note": "By r²SCAN+rVV10 at 150 °C its product mostly falls back, so its rate rests on the assumed further step, and would be higher if that is quicker, as when its parts move apart on the metal or one of them desorbs.", "vibrations": "calculated and estimated", "over_its_transition_state_from_the_bound_molecule": {"log10_prefactor_per_second_at_250_C": 12.3, "log10_rate_constant_per_second": {"r²SCAN+rVV10": [10.8, 11.1, 11.3, 11.4], "rev-vdW-DF2": [9.6, 10.1, 10.4, 10.7], "optB88-vdW": [9.6, 10.1, 10.5, 10.7], "spread": [1.2, 1.0, 0.9, 0.7]}}, "log10_rate_per_site_per_second_if_it_were_the_only_reaction": {"r²SCAN+rVV10": [-1.8, -1.5, -1.3, -1.2], "rev-vdW-DF2": [-3.3, -2.7, -2.3, -2.1], "optB88-vdW": [-3.2, -2.7, -2.3, -2.0], "spread": [1.5, 1.2, 1.0, 0.9]}}]}, "notes_on_the_results": {"doubts": ["The bound molecule has a bond far longer than in the gas (Cl–Si, by 22%), so it's only loosely called whole."]}, "run_times": ["placing of the adsorbate's starts, by geometry alone: 2 s on 4 vCPUs (AMD EPYC).", "relaxations with a learned potential, and not DFT, 2 runs (112 atoms): 2 to 32 s each on one shared H100.", "anneals by molecular dynamics, and relaxations with a learned potential, and not DFT, 3 runs (112 atoms): 49 to 67 s each on one shared H100.", "search for poses with the learned potential PET-MAD-S 1.6.0 and D3 (112 atoms): 1,055 s on 16 vCPUs (AMD EPYC).", "r²SCAN+rVV10 relaxation, with the learned potential PET-MAD choosing the steps, 8 runs (104 to 112 atoms): 129 to 498 s each on 16 vCPUs (AMD EPYC, Intel Xeon).", "r²SCAN+rVV10 single point, with a search for lower electronic states, 9 runs (104 to 112 atoms): 640 to 1,556 s each on 16 vCPUs (AMD EPYC, Intel Xeon).", "r²SCAN+rVV10 relaxation of a molecule in the DFT code, with the learned potential PET-MAD choosing the steps (8 atoms): 31 s on 8 vCPUs (AMD EPYC).", "r²SCAN+rVV10 single point of a molecule in the DFT code, with a search for lower electronic states (8 atoms): 22 s on 8 vCPUs (AMD EPYC).", "search for the step's paths with the learned potential PET-MAD and D3(BJ), 2 runs (112 atoms): 2,683 to 3,016 s each on 16 vCPUs (AMD EPYC).", "r²SCAN+rVV10 search for saddles and their ends in the DFT code, with the learned potential PET-MAD choosing the steps, 2 runs (112 atoms): 1,223 to 19,136 s each on 32 vCPUs (AMD EPYC, Intel Xeon).", "rev-vdW-DF2 single point of a molecule in the DFT code, with a search for lower electronic states (8 atoms): 18 s on 8 vCPUs (AMD EPYC).", "optB88-vdW single point of a molecule in the DFT code, with a search for lower electronic states (8 atoms): 20 s on 8 vCPUs (AMD EPYC).", "RPBE single point of a molecule in the DFT code, with a search for lower electronic states (8 atoms): 24 s on 8 vCPUs (Intel Xeon).", "rev-vdW-DF2 single point, with a search for lower electronic states, 3 runs (104 to 112 atoms): 355 to 1,329 s each on 16 vCPUs (AMD EPYC, Intel Xeon).", "optB88-vdW single point, with a search for lower electronic states, 3 runs (104 to 112 atoms): 503 to 674 s each on 16 vCPUs (Intel Xeon).", "RPBE single point, with a search for lower electronic states, 3 runs (104 to 112 atoms): 293 to 542 s each on 16 vCPUs (AMD EPYC, Intel Xeon).", "rev-vdW-DF2 single points on 3 structures in the DFT code, with a search for lower electronic states, 2 runs (112 atoms): 1,195 to 1,245 s each on 16 vCPUs (AMD EPYC).", "optB88-vdW single points on 3 structures in the DFT code, with a search for lower electronic states, 2 runs (112 atoms): 1,441 to 2,519 s each on 16 vCPUs (Intel Xeon).", "RPBE single points on 3 structures in the DFT code, with a search for lower electronic states, 2 runs (112 atoms): 1,324 to 1,520 s each on 16 vCPUs (AMD EPYC, Intel Xeon).", "r²SCAN+rVV10 force constants by finite differences in the DFT code, 6 runs (104 to 112 atoms): 351 to 7,476 s each on 16 vCPUs (AMD EPYC, Intel Xeon).", "r²SCAN+rVV10 force constants by finite differences in the DFT code (8 atoms): 174 s on 8 vCPUs (AMD EPYC)."]}